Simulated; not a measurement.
{"formula": "ZrVGa", "space_group": "Pnma", "property": "electric field gradients and quadrupole couplings", "method": {"name": "r²SCAN", "program": "dft", "known_error": "In our tests on 74 crystals, none a known magnet or with a U, 83 quadrupole couplings lay typically 10% from the measured ones, but small ones can be far off, and in four salts with nearly degenerate d orbitals Fe's Mössbauer splittings were mostly 1.6 to 3 times too large."}, "notes": ["The gradients are for atoms at rest. Vzz is the tensor's principal value of largest size. A coupling is the size of eQVzz/h, for the isotope's tabulated quadrupole moment Q (Stone, IAEA, INDC(NDS)-0833, 2021).", "The gradients are those of the magnetic state, whose order, uneven filling of the orbitals or slight distortion can give a site a gradient or an asymmetry that the structure's symmetry forbids. Where it makes a site's atoms differ, the largest is given. An NQR line leaves out the hyperfine field of that order, which would split it.", "The remaining notes are on the crystal's structure and ground state.", "r²SCAN can give a metal moments that are too large, or that the real one lacks, and can choose the wrong order.", "r²SCAN's large moments on V made several metals' volumes over 5% too large in our tests."], "caution": "Some of these results are doubtful; see the notes after them.", "structure": {"cell": {"a": 7.026, "b": 3.596, "c": 8.365}, "sites": [["Zr", "4c", 0.051, 0.25, 0.1679], ["V", "4c", 0.1215, 0.25, 0.5648], ["Ga", "4c", 0.2515, 0.25, 0.867]], "relaxed_in": "r²SCAN", "starting_structure": "a calculated one from the Alexandria database"}, "values": {"sites": {"Zr": {"Vzz_1e21_V_per_m2": 2.63, "asymmetry": 0.24, "isotope": "91Zr", "quadrupole_coupling_size_MHz": 11.2, "highest_NQR_line_MHz": 3.32}, "V": {"Vzz_1e21_V_per_m2": 2.22, "asymmetry": 0.21, "isotope": "51V", "quadrupole_coupling_size_MHz": 2.79, "highest_NQR_line_MHz": 0.594}, "Ga": {"Vzz_1e21_V_per_m2": 4.4, "asymmetry": 0.26, "Vzz_axis": "at 41° to its shortest bond (to V)", "isotope": "69Ga", "quadrupole_coupling_size_MHz": 18.2, "highest_NQR_line_MHz": 9.19}}}, "ground_state": {"method": "r²SCAN", "program": "dft", "energy_above_hull_meV_per_atom": 28, "magnetic_order": "antiferromagnetic"}, "notes_on_the_results": {"notes": ["By Löwdin's projections, Ga's p orbital along the axis of Vzz holds 0.86 electrons, and the two across it 0.99 each on average. These counts move charge from anions to cations, so they compare only between sites with like neighbours, and to about 0.03 electron. In our tests an imbalance of under 0.2 electron followed the gradient poorly.", "At Zr and V, a coarser mesh of k-points may change the gradient by up to a quarter, or by 0.04 × 10²¹ V/m² where it is small.", "The remaining notes are on the crystal's structure and ground state.", "In its magnetic order, a distortion strains the crystal by up to 0.2% and shifts atoms by up to 0.01 Å, which is averaged out in the structure that is given."]}, "run_times": {"this_property": ["r²SCAN single point with electric field gradients, 2 runs (24 atoms, spin-polarised): 42 s (200 k-points) and 80 s (490 k-points) on 16 vCPUs (AMD EPYC).", "r²SCAN single point (24 atoms, 200 k-points, spin-polarised): 2.3 min on 16 vCPUs (Intel Xeon).", "Together these used 70 vCPU-minutes."]}}